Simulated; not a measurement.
{"formula": "Zn3BeTe4", "space_group": "I-42m", "property": "point defect", "of": {"defect": "Te vacancy"}, "method": {"name": "HSE06 supercell at one k-point, with the atoms held where r²SCAN+rVV10 left them after a search in PBEsol, and corrected for its size", "program": "VASP 6.6.1, with our DFT code for the band gap and the permittivities, and pydefect 0.10.1 for the correction", "known_error": "Seven anion vacancies' levels were 0.5 eV from measured ones on average."}, "notes": ["Charges from +2 to −4 were calculated, in a supercell of 48 atoms whose images lie 11.2 Å apart. There, at one mean-value k-point, away from Γ, VASP relaxed 22 defect structures with PBEsol, and then, with r²SCAN+rVV10, the best at each charge that the defect held. A relaxation stops, often at its first step in the second functional, once it is predicted to gain under 4 meV more in the first or 8 meV in the second, and that gain is counted. One that runs out of steps may have up to 50 meV left. The size correction (after Kumagai and Oba) uses a static permittivity of 9.8 to 9.9 by axis.", "The remaining notes are on the crystal's structure and ground state.", "The gap in r²SCAN+rVV10 is typically 20 to 30% too narrow, by our tests.", "With spin–orbit coupling a gap in r²SCAN+rVV10 is usually too narrow, so it needn't be nearer the real one than the gap without."], "caution": "Some of these results are doubtful; see the notes after them.", "values": {"host_band_gap_eV": 2.78, "stable_charges": [2, 0, -2], "further_charges_may_be_stable": true, "transition_levels": [{"charges": "+2/0", "above_valence_band_eV": 0.92, "below_conduction_band_eV": 1.86}, {"charges": "0/-2", "above_valence_band_eV": 1.76, "below_conduction_band_eV": 1.02}]}, "structure": {"cell": {"a": 5.972, "c": 11.918}, "sites": [["Zn", "2a", 0, 0, 0], ["Zn", "4d", 0, 0.5, 0.25], ["Be", "2b", 0, 0, 0.5], ["Te", "8i", 0.2368, 0.2368, 0.3802]], "relaxed_in": "r²SCAN+rVV10", "starting_structure": "a calculated one from the Alexandria database"}, "ground_state": {"method": "r²SCAN+rVV10", "program": "our DFT code", "energy_above_hull_meV_per_atom": 6, "magnetic_order": "none"}, "notes_on_the_results": {"notes": ["VASP then ran HSE06 on seven of the defect's structures and on the perfect cell, with the atoms held. Those are the states that were stable in r²SCAN or might become so, and the hybrid hasn't tested any other charge. The valence-band top is the perfect cell's highest level, moved by r²SCAN's step from its k-point to the true top, and the gap of 2.8 eV is HSE06's by our DFT code. These values leave out spin–orbit coupling, which narrows the ground state's gap by 0.27 eV.", "The study in r²SCAN has these doubts. A charge more negative than −2 would be unusual for this defect, and isn't counted. Its last electrons may be trapped on the host's atoms beside it. With the Fermi level at the conduction-band bottom, Zn on Te's site and a distant vacancy of Zn together cost 1.4 eV less, so there this vacancy may turn into such a pair. Whether a charge more negative than −2 is stable isn't known, since that turns on an energy that this method can't give. The hybrid ran only on its structures, so a level beside a charge of −3 isn't settled here either.", "As the Fermi level rises through the gap, the defect's charge goes from +2 to 0, then −2. (+2/0) lies 0.92 eV above the valence-band top and 1.86 eV below the conduction-band bottom. It takes more than one electron at once (negative U), and there the charge +1 lies 0.44 eV higher. (0/−2) lies 1.76 eV above the valence-band top and 1.02 eV below the conduction-band bottom. It takes more than one electron at once (negative U), and there the charge −1 lies 0.13 eV higher.", "Counting from the valence-band top, the study from r²SCAN+rVV10's energies, in the same gap, has (+2/0) at 0.77 eV; (0/−2) at 1.63 eV; (−2/−3) at 2.62 eV. Not all of that study's levels are settled.", "At a charge of +2, its nearest Be (at first 2.46 Å away) moves about 0.6 Å outwards, and its 3 nearest Zn (at first 2.63 Å away) move about 0.55 Å outwards. At a charge of 0, its nearest Be (at first 2.46 Å away) moves about 0.5 Å outwards, and its 3 nearest Zn (at first 2.63 Å away) move by up to 0.3 Å outwards and 0.8 Å inwards. At a charge of −2, one Zn atom nearby moves 2.1 Å, into the empty site, and then has 1 Be at 2.27 Å and 2 Zn at 2.79 to 2.83 Å.", "At a charge of −2 it has in effect become Zn on Te's site beside a vacancy of Zn. No barrier to that change was calculated, so a plain vacancy may persist, with other levels. Only the nearest neighbours are listed, so longer bonds may be left out.", "HSE06 often makes so wide a gap too narrow, by a few tenths of an eV or, in the widest, by over 2 eV, so levels may lie further from one edge or both than is given, and one just inside the true gap may be missed."]}, "run_times": {"this_property": ["Our DFT code, r²SCAN single point, 2 runs (8 atoms): 8 s (200 k-points) and 13 s (75 k-points) on 4 vCPUs.", "Our DFT code, r²SCAN single point with band energies, 2 runs (8 atoms, 75 k-points): 8 s (bands at 25 k-points) and 21 s (bands at 49 k-points) on 4 vCPUs.", "Our DFT code, HSE06 single point with band energies (8 atoms, 75 k-points, bands at 4 k-points): 79 s on 16 vCPUs (AMD EPYC).", "Our DFT code, r²SCAN single point with band energies (8 atoms, 5×5×5 k-mesh, bands at 4 k-points): 10 s on 4 vCPUs (AMD EPYC).", "Our DFT code, r²SCAN DFPT Γ-point phonons, permittivity and Born charges with their ground state (8 atoms, 75 k-points, 7×7×7 k-mesh for the density and further k-points of its own for the field's response): 51 s on 16 vCPUs (AMD EPYC).", "pydefect, finite-size charge corrections, 30 runs: 2 to 3 s each on 4 vCPUs, summing to 62 s.", "Its runs, timed or not, include those on the perfect crystal, and the semilocal search for the defect's structures."]}}